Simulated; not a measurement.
{"formula": "Fe5Ge", "space_group": "P-3m1", "property": "electric field gradients and quadrupole couplings", "method": {"name": "r²SCAN", "program": "dft", "known_error": "In our tests on 74 crystals, none a known magnet or with a U, 83 quadrupole couplings lay typically 10% from the measured ones, but small ones can be far off, and in four salts with nearly degenerate d orbitals Fe's Mössbauer splittings were mostly 1.6 to 3 times too large."}, "notes": ["The gradients are for atoms at rest. Vzz is the tensor's principal value of largest size. A coupling is the size of eQVzz/h, for the isotope's tabulated quadrupole moment Q (Stone, IAEA, INDC(NDS)-0833, 2021). A site's number counts its element's sites in the structure's order.", "The gradients are those of the magnetic state, whose order, uneven filling of the orbitals or slight distortion can give a site a gradient or an asymmetry that the structure's symmetry forbids. Where it makes a site's atoms differ, the largest is given. An NQR line leaves out the hyperfine field of that order, which would split it.", "The remaining notes are on the crystal's structure and ground state.", "r²SCAN puts the magnetic metals Cr, Fe and Co too low in energy beside many of their compounds, so one that has been made can seem unstable, most of all where that element is among its competing phases.", "r²SCAN can give a metal moments that are too large, or that the real one lacks, and can choose the wrong order."], "caution": "Some of these results are doubtful; see the notes after them.", "structure": {"cell": {"a": 4.07, "c": 5.004}, "sites": [["Fe", "1a", 0, 0, 0], ["Fe", "2d", "1/3", "2/3", 0.1737], ["Fe", "2d", "1/3", "2/3", 0.682], ["Ge", "1b", 0, 0, 0.5]], "relaxed_in": "r²SCAN", "starting_structure": "a calculated one from the Open Quantum Materials Database"}, "values": {"sites": {"Fe1": {"Vzz_1e21_V_per_m2": 5.27, "asymmetry": 0.0}, "Fe2": {"Vzz_1e21_V_per_m2": 0.73, "asymmetry": 0.0}, "Fe3": {"Vzz_1e21_V_per_m2": -1.13, "asymmetry": 0.0}, "Ge": {"Vzz_1e21_V_per_m2": -0.18, "asymmetry": 0.0, "Vzz_axis": "along c (towards a neighbouring Fe)", "isotope": "73Ge", "quadrupole_coupling_size_MHz": 0.851, "highest_NQR_line_MHz": 0.142}}}, "ground_state": {"method": "r²SCAN", "program": "dft", "energy_above_hull_meV_per_atom": 7, "magnetic_order": "ferromagnetic"}, "notes_on_the_results": {"notes": ["At Ge, a coarser mesh of k-points changes the gradient by 9%.", "By Löwdin's projections, Ge's p orbital along the axis of Vzz holds 1.15 electrons, and the two across it 1.17 each on average. These counts move charge from anions to cations, so they compare only between sites with like neighbours, and to about 0.03 electron. In our tests an imbalance of under 0.2 electron followed the gradient poorly.", "At Fe1, Fe2 and Fe3, a coarser mesh of k-points may change the gradient by up to a quarter, or by 0.04 × 10²¹ V/m² where it is small."]}, "run_times": {"this_property": ["r²SCAN single point with electric field gradients, 2 runs (6 atoms, spin-polarised): 26 s (3,159 k-points) and 61 s (6,174 k-points) on 16 vCPUs (AMD EPYC).", "r²SCAN single point (6 atoms, 1,152 k-points, spin-polarised): 44 s on 4 vCPUs (AMD EPYC).", "Together these used 26 vCPU-minutes."]}}